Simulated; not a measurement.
{"formula": "Mg3ZnO4", "space_group": "Pm-3m", "property": "point defect", "of": {"defect": "Fe on Mg's site"}, "method": {"name": "r²SCAN supercell at one k-point, searched from several starting structures in PBEsol, corrected for its size, and set against HSE06's band edges", "program": "VASP 6.6.1, with our DFT code for the band edges and the permittivity, and pydefect 0.10.1 for the correction", "known_error": "Twenty-nine levels of Ti to Cu, nearly all in tetrahedral semiconductors, were 0.2 eV from measured ones on average, but both in gaps of over 3.5 eV were 0.8 too high; formation energies were 0.5 eV off for Schottky and Frenkel pairs, nearly all in halides, and a like calculation of neutral oxygen vacancies was 0.8 eV off."}, "notes": ["An electron that might trap itself beside it wasn't sought. Only the nearest neighbours are listed, so longer bonds may be left out.", "The remaining notes are on the crystal's structure and ground state.", "The gap in r²SCAN is typically 20 to 30% too narrow, by our tests."], "caution": "Some of these results are doubtful; see the notes after them.", "values": {"stable_charges": null, "transition_levels": null, "formation_energy_with_fermi_level_at_valence_band_top_eV": null, "formation_energy_with_fermi_level_in_mid_gap_eV": null}, "structure": {"cell": {"a": 4.223}, "sites": [["Mg", "3c", 0, 0.5, 0.5], ["Zn", "1a", 0, 0, 0], ["O", "1b", 0.5, 0.5, 0.5], ["O", "3d", 0.5, 0, 0]], "relaxed_in": "r²SCAN", "starting_structure": "a calculated one from the Materials Project"}, "ground_state": {"method": "r²SCAN", "program": "our DFT code", "energy_above_hull_meV_per_atom": 22, "magnetic_order": "none"}, "notes_on_the_results": {"notes": ["Charges from +4 to −2 were calculated, in a supercell of 96 atoms whose images lie 10.3 Å apart. There, at one mean-value k-point, away from Γ, VASP relaxed 35 defect structures with PBEsol, and then, with r²SCAN, the best at each charge that the defect held. A relaxation stops, often at its first step in the second functional, once it is predicted to gain under 4 meV more in the first or 8 meV in the second, and that gain is counted. One that runs out of steps may have up to 50 meV left. The size correction (after Kumagai and Oba) uses a static permittivity of 12.3.", "The band edges are HSE06's, by our DFT code, 4.2 eV apart. Aligned by the mean electrostatic potential, HSE06's valence-band top lies 0.97 eV below r²SCAN's, and its conduction-band bottom 0.21 eV above r²SCAN's, whose gap is 3.02 eV with the supercell's settings. Unless it is said below, a deep level stays put while those edges move, so its depth changes by that edge's shift.", "The defect's levels aren't settled, since at a charge of +4, +3, −1 and −2 a run didn't finish or didn't settle.", "The study goes on without counting those runs of the defect, so none of the numbers below is settled. That leaves no calculated state at a charge of −1, though one there may be stable. It may lie far lower, so any formation energy below may be far too high, and any charge beyond those that were calculated is a guess. As the Fermi level rises through the gap, the defect's charge goes from +2 to +1, then 0. (+2/+1) lies 0.10 eV above the valence-band top and 4.10 eV below the conduction-band bottom. (+1/0) lies 2.28 eV above the valence-band top and 1.92 eV below the conduction-band bottom.", "At a charge of 0, with four unpaired electrons and 92% of the atoms' spin on one Fe, it has 6 O at 2.09 to 2.17 Å, where Mg had 6 O at 2.11 Å. At a charge of +1, with five unpaired electrons and 85% of the atoms' spin on one Fe, it has 6 O at 2.06 Å, where Mg had 6 O at 2.11 Å. At a charge of +2, with four unpaired electrons and 86% of the atoms' spin on one Fe, it has 6 O at 1.91 to 2.12 Å, where Mg had 6 O at 2.11 Å.", "Formation energy, not settled: 0.48 eV with the Fermi level in mid-gap (−1.72 eV at the valence-band top and 0.67 eV at the conduction-band bottom), under the conditions of growth that favour the defect most, with chemical potentials, counted from the elements at 0 K, of 0.00 eV for Fe and −3.08 eV for Mg, in equilibrium with elemental Fe, solid MgO from the Materials Project and solid MgFe₂O₄ from the Materials Project. Where the energy is below zero, the defect would form until it had moved the Fermi level. These energies put the crystal 22 meV per atom above its competing phases of other formulas, which is within the functional's error, so it is taken as level with them, which narrows the chemical potentials' range or fixes them.", "At a charge of 0 the defect can capture a hole from the valence-band top, which frees 2.28 eV. Its luminescence isn't settled, since its levels aren't, so these numbers are only for information. The atoms then move, by 1.1 amu^½ Å in mass-weighted distance, and give 0.99 eV to phonons, so the emission peaks at 1.29 eV. Of that relaxation, 0.42 eV is the correction for the cell's size, mostly for the ions' polarisation beyond it. The motion and its forces are only those within the cell. By the forces that set off that motion, the phonons' mean energy is 68 meV, and so the Huang–Rhys factor is 15. That makes the band 0.61 eV wide at half its height in the cold, and 0.66 eV at 300 K. The two states' parabolas cross 0.42 eV up, which is the classical barrier to capture without light. Any error in HSE06's gap passes into these energies.", "At a charge of +4, +3, +1, −1 and −2 at least one starting structure didn't settle, or rearranged the whole cell, and is left out. Where Fe has a partly filled d or f shell, its levels are less sure, since r²SCAN misplaces such a shell. That near the valence-band top, and at so high a charge, (+2/+1) may not lie in the gap at all, given the error of the correction for the cell's size."]}, "run_times": {"this_property": ["Our DFT code, r²SCAN single point (8 atoms, 128 k-points): 4 s on 4 vCPUs (AMD EPYC).", "Our DFT code, HSE06 single point with band energies (8 atoms, 5×5×5 k-mesh, bands at 1 k-point): 11 s on 16 vCPUs (AMD EPYC).", "Our DFT code, r²SCAN single point with band energies (8 atoms, 256 k-points, bands at 4 k-points): 3 s on 4 vCPUs (Intel Xeon 6975P-C).", "Our DFT code, r²SCAN DFPT Γ-point phonons, permittivity and Born charges with their ground state (8 atoms, 128 k-points, further k-points of its own for the field's response): 25 s on 4 vCPUs (Intel Xeon 6975P-C).", "pydefect, finite-size charge corrections, 34 runs: 1 to 4 s each on 4 vCPUs, summing to 85 s.", "Its runs, timed or not, include those on the perfect crystal, and any on an element, but not those behind its hull of competing phases."]}}